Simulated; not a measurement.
{"formula": "Sb4O5Br2", "space_group": "P2_1/c", "property": "Mössbauer parameters", "of": {"nucleus": "121Sb"}, "method": {"name": "r²SCAN", "program": "dft", "known_error": "In our tests its isomer shifts missed 16 measured ones by 0.5 mm/s on average, and its quadrupole couplings missed 83 measured ones of various elements, three of them Sb's, by 10% in the median."}, "notes": ["The parameters are for atoms at rest. Velocities are for the γ ray of 37.13 keV. The coupling is eQVzz, for the ground level's tabulated quadrupole moment Q of −543 mb (Stone, IAEA, INDC(NDS)-0833, 2021). A site's number counts its element's sites in the structure's order.", "The isomer shift is against InSb, from the density at the nucleus by a straight line that is fitted to the measured shifts of 16 sites. In our tests that line put InSb itself at +0.47 mm/s, and not at zero. How well it ranks similar crystals hasn't been tested.", "Spin–orbit coupling is left out, which can move the gradients at and beside Sb. In our tests it moved some heavy elements' by next to nothing, and Bi's in Bi₂Se₃ by over half.", "The remaining notes are on the crystal's structure and ground state.", "The gap in r²SCAN is typically 20 to 30% too narrow, by our tests.", "With spin–orbit coupling a gap in r²SCAN is usually too narrow, so it needn't be nearer the real one than the gap without."], "values": {"sites": {"Sb1": {"isomer_shift_mm_per_s": -5.46, "quadrupole_coupling_mm_per_s": 15.49, "Vzz_1e21_V_per_m2": -35.3, "asymmetry": 0.42, "Vzz_axis": "at 38° to its shortest bond (to O)"}, "Sb2": {"isomer_shift_mm_per_s": -4.95, "quadrupole_coupling_mm_per_s": 14.02, "Vzz_1e21_V_per_m2": -32.0, "asymmetry": 0.26, "Vzz_axis": "at 49° to its shortest bond (to O)"}}, "mean_isomer_shift_mm_per_s": -5.2}, "structure": {"cell": {"a": 6.728, "b": 5.199, "c": 13.48, "beta": 98.48}, "sites": [["Sb", "4e", 0.171, 0.2236, 0.5551], ["Sb", "4e", 0.1942, 0.6103, 0.7993], ["O", "2a", 0, 0, 0], ["O", "4e", 0.0677, 0.0064, 0.4187], ["O", "4e", 0.067, 0.1643, 0.2093], ["Br", "4e", 0.484, 0.2089, 0.8824]], "relaxed_in": "r²SCAN", "starting_structure": "a measured one from the Crystallography Open Database"}, "ground_state": {"method": "r²SCAN", "program": "dft", "energy_above_hull_meV_per_atom": 0, "magnetic_order": "none"}, "notes_on_the_results": {"notes": ["By Löwdin's projections, Sb1's valence shell holds 1.75 s and 1.84 p electrons, of which the p orbital along the axis of Vzz holds 0.78 electrons, and the two across it 0.53 each on average; Sb2's valence shell holds 1.76 s and 1.88 p electrons, of which the p orbital along the axis of Vzz holds 0.80 electrons, and the two across it 0.54 each on average. These counts move charge from anions to cations, so they compare only between sites with like neighbours, and to about 0.03 electron. In our tests such counts followed large changes of a gradient, but not always those of about 10%. In a few test crystals an s electron was worth about −19 mm/s of shift, and a p electron +1."]}, "run_times": {"this_property": ["r²SCAN single point with electric field gradients (22 atoms, 105 k-points): 13 s on 16 vCPUs (AMD EPYC).", "r²SCAN single point (22 atoms, 105 k-points): 25 s on 16 vCPUs (AMD EPYC).", "Together these used 10 vCPU-minutes."]}}